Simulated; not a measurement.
{"formula": "CuMg2GaSe4", "space_group": "I-42m", "property": "point defect", "of": {"defect": "Mg on Ga's site"}, "method": {"name": "HSE06 supercell at one k-point, with the atoms held where r²SCAN left them after a search in PBEsol, and corrected for its size", "program": "VASP 6.6.1, with our DFT code for the band gap and the permittivities, and pydefect 0.10.1 for the correction", "known_error": "This sort of defect wasn't checked systematically, but donors' levels deeper than 0.1 eV were 0.3 eV from measured ones on average, and anion vacancies' 0.5 eV; it binds localised holes less deeply than our study in r²SCAN, by up to 2 eV in the widest gaps."}, "notes": ["Charges from +1 to −1 were calculated, in a supercell of 48 atoms whose images lie 10.8 Å apart. There, at one mean-value k-point, away from Γ, VASP relaxed eight defect structures with PBEsol, and then, with r²SCAN, the best at each charge that the defect held. A relaxation stops, often at its first step in the second functional, once it is predicted to gain under 4 meV more in the first or 8 meV in the second, and that gain is counted. One that runs out of steps may have up to 50 meV left. The size correction (after Kumagai and Oba) uses a static permittivity of 8.4 to 8.6 by axis.", "Only the nearest neighbours are listed, so longer bonds may be left out.", "The remaining notes are on the crystal's structure and ground state.", "r²SCAN puts Cu's and Ag's filled d levels too high, so such a compound's gap is typically 0.6 to 1.1 eV too narrow, and can close."], "caution": "Some of these results are doubtful; see the notes after them.", "values": {"host_band_gap_eV": 2.21, "stable_charges": [0, -1], "further_charges_may_be_stable": true, "transition_levels": [{"charges": "0/-1", "above_valence_band_eV": null, "below_conduction_band_eV": null}]}, "structure": {"cell": {"a": 5.779, "c": 11.509}, "sites": [["Cu", "2a", 0, 0, 0], ["Mg", "4d", 0, 0.5, 0.25], ["Ga", "2b", 0, 0, 0.5], ["Se", "8i", 0.2481, 0.2481, 0.3837]], "relaxed_in": "r²SCAN", "starting_structure": "a calculated one, made by putting other elements into a structure from the Materials Project or the Crystallography Open Database and relaxing it with the learned potential PET-OMat"}, "ground_state": {"method": "r²SCAN", "program": "our DFT code", "energy_above_hull_meV_per_atom": 30, "magnetic_order": "none"}, "notes_on_the_results": {"notes": ["VASP then ran HSE06 on three of the defect's structures and on the perfect cell, with the atoms held. Those are the states that were stable in r²SCAN or might become so, and the hybrid hasn't tested any other charge. The valence-band top is the perfect cell's highest level, moved by r²SCAN's step from its k-point to the true top, and the gap of 2.2 eV is HSE06's by our DFT code.", "A carrier is widely spread in the hybrid. In so small a cell its exchange with itself and the size correction then make its level too deep, so that isn't settled. In our tests such acceptors came out 0.15 to 0.35 eV deeper than measured.", "As the Fermi level rises through the gap, the defect's charge goes from 0 to −1. (0/−1) isn't settled, and came out 0.36 eV above the valence-band top and 1.85 eV below the conduction-band bottom. No positive state was found to be stable in the gap (but no starting structure put a second hole into the first one's distortion).", "Counting from the valence-band top, the study from r²SCAN's energies, in the same gap, has (0/−1) at 0.51 eV. That study's energy at a charge of 0 isn't plain r²SCAN's, whose self-interaction tends to spread a carrier. The trapped hole's energy is taken from its orbital, as calculated in the same structure without that carrier.", "At a charge of −1, it has 4 Se at 2.54 Å, where Ga had 4 Se at 2.43 Å. At a charge of 0, with one unpaired electron and 63% of the atoms' spin on two Cu and two Se, it has 4 Se at 2.53 to 2.58 Å, where Ga had 4 Se at 2.43 Å.", "At a charge of 0 a carrier has a wide orbital, which in so small a cell gains up to 0.11 eV too much by exchange with itself, so it may be bound that much less. With self-interaction taken out, the study in r²SCAN traps a hole 0.51 eV from the valence-band top, at a charge of 0. Methods can differ by half an eV or more on such a carrier, even on one structure."]}, "run_times": {"this_property": ["Our DFT code, r²SCAN single point (8 atoms, 75 k-points): 12 s on 4 vCPUs (Intel Xeon Platinum 8488C).", "Our DFT code, HSE06 single point with band energies (8 atoms, 75 k-points, bands at 2 k-points): 62 s on 16 vCPUs (AMD EPYC).", "Our DFT code, r²SCAN single point with band energies (8 atoms, 5×5×5 k-mesh, bands at 4 k-points): 7 s on 4 vCPUs (Intel Xeon 6975P-C).", "Our DFT code, r²SCAN DFPT Γ-point phonons, permittivity and Born charges with their ground state (8 atoms, 147 k-points, further k-points of its own for the field's response): 2.2 min on 4 vCPUs (Intel Xeon 6975P-C).", "pydefect, finite-size charge corrections, 12 runs: 2 to 3 s each on 4 vCPUs, summing to 29 s.", "Its runs, timed or not, include those on the perfect crystal, and the semilocal search for the defect's structures."]}}